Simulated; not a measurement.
{"formula": "LuCu3Al2", "space_group": "Cmmm", "property": "optical response and colour of a metal", "method": {"name": "r²SCAN", "program": "dft", "known_error": "In our tests on 21 metals, its reflectance near 633 nm missed the measured one by 4 percentage points in the median, but by 19 to 28 in copper, TiN and AuAl₂, and in an earlier test by 38 in VN."}, "notes": ["The spectrum is that of independent particles, without local fields or spin–orbit coupling. The free electrons' damping isn't calculated, but taken as 0.1 eV. The transitions between bands are smeared by 0.1 eV, and their lifetimes, which would smooth peaks and dips, are left out.", "A reflectance is a flat surface's at normal incidence, and the colour is that of its mirror reflection in daylight. They and ε are means over polarisations. The film is free-standing and has that mean ε, and the sunlight is AM1.5G. The sphere is far smaller than the wavelength, and a value for a range is a mean over photon energy. The dip is the lowest clear local minimum from 390 to 750 nm, and its place is only rough.", "r²SCAN puts the filled d bands of Cu too high, so any transitions from them begin too low, in a true metal by some tenths of an eV.", "The lowest plasmon is taken as the first energy at which ε₁ rises through zero with an ε₂ under 2, or under 5 if that zero is sharp. The strongest peak of energy loss can lie far higher. Over 8 eV ε₁ often grazes zero, so the plasmon can be many eV wide, and another zero could have counted. Its energy hasn't been tested against measurement."], "structure": {"cell": {"a": 5.178, "b": 8.627, "c": 4.083}, "sites": [["Lu", "2a", 0, 0, 0], ["Cu", "2c", 0.5, 0, 0.5], ["Cu", "4i", 0, 0.3365, 0], ["Al", "4f", 0.25, 0.25, 0.5]], "relaxed_in": "r²SCAN", "starting_structure": "a guess, made by putting other elements into another crystal's structure, and relaxing or resizing it with learned potentials"}, "values": {"unscreened_plasma_energy_of_free_electrons_eV": 5.85, "polarisation_of_plasmon_and_onset": "none, as they are those of the mean ε", "lowest_plasmon_eV": 15.23, "interband_onset_eV": null, "reflectance_percent": {"450 nm": 46, "550 nm": 48, "633 nm": 52, "650 nm": 53}, "permittivity_at_633_nm": {"ε1": -2.5, "ε2": 14}, "dip_in_reflectance": {"wavelength_nm": 480, "reflectance_percent": 43}, "interband_ε2": {"0.5 eV": 72, "0.75 eV": 37, "1 eV": 17, "1.25 eV": 14, "1.5 eV": 14, "2 eV": 13, "3 eV": 14, "5 eV": 7.5}, "plasmonic_quality_−ε1/ε2_at_633_nm": 0.19, "colour_CIELAB": {"L*": 75, "a*": 2, "b*": 3, "C*": 4}, "sunlight_absorbed_by_an_opaque_piece_percent": 38, "daylight_through_a_10_nm_film_percent": 33, "width_of_hyperbolic_range_eV": 0.0, "absorption_of_a_small_sphere_in_water_um2_per_um3": {"400 to 700 nm": 19, "700 to 1350 nm": 6.8}, "mean_interband_ε2_from_800_to_2500_nm": 27}, "ground_state": {"method": "r²SCAN", "program": "dft", "energy_above_hull_meV_per_atom": 0, "magnetic_order": "none"}, "notes_on_the_results": {"notes": ["The free electrons' plasma energy is 5.85 eV (5.8 along a, 5.8 along b and 5.9 along c). The mean ε₁ first rises through zero at 2.46 eV, but with an ε₂ of 12 that is too damped to count as a plasmon. The lowest zero that is sharp, or has little loss, is the plasmon at 15.23 eV.", "The mean ε₂ of the transitions between bands is already over 1 at 0.3 eV, the lowest energy that is looked at, so no onset is given. A clear window, in which it stays under 1 just above the plasmon, is looked for only where the plasmon lies under 5 eV.", "At 633 nm, depending on the polarisation, it reflects 49% along a, 52% along b and 54% along c, a contrast of 5 points.", "The absorption of a small sphere of it in water has no strong, clear peak between 0.5 and 5 eV, but rises to 72 μm² per μm³ by 5 eV. The sphere's plasmon needs ε₁ near −3.5 and a small ε₂.", "From 2.75 eV to 3.48 eV, ε₁ is negative for one polarisation and positive for another, and that is the widest of several such stretches. But to count as hyperbolic it has to be larger in size than ε₂ in both, and no such range is 0.05 eV wide. Within that stretch it comes nearest at 3.09 eV, where ε is −2.8 + 17i along a, 0.38 + 11i along b and 2.4 + 14i along c."]}, "run_times": {"this_property": ["r²SCAN single point with independent-particle optics (6 atoms, 672 k-points, 336-point k-mesh for the optics, 80 bands, k·p interpolation between the k-points): 49 s on 4 vCPUs (Intel Xeon)."]}}